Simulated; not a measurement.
{"formula": "Ag6SbF12", "space_group": "R-3", "property": "surface energy and work function", "of": {"face": "(1 1 -2 0)", "termination": "AgF, with AgF at 0.87 Å and 2 F at 1.06 Å beneath it as cut"}, "method": {"name": "r²SCAN on a slab", "program": "dft", "known_error": "In our r²SCAN tests on four faces of Fe and Ni, work functions were 0.25 to 1.0 eV too low, and Fe's mean surface energy matched measurement; other magnets' are untested."}, "notes": ["The slab was started in the crystal's magnetic order, and no other was tried at the face.", "The surface stress is rough: in our test on one face of a metal, it went from 0.8 to 1.9 N/m with the mesh and the thickness.", "The slab is bare and stoichiometric. A learned potential (PET-OMat) chose its cut and starting positions, from which r²SCAN relaxed it, with its middle held. A reconstruction may have been missed, and no other thickness was tried.", "The values leave out spin–orbit coupling.", "The remaining notes are on the crystal's structure and ground state.", "Without a U, r²SCAN can turn an insulating oxide or halide with moments into a metal.", "r²SCAN can give a metal moments that are too large, or that the real one lacks, and can choose the wrong order."], "caution": "Some of these results are doubtful; see the notes after them.", "values": {"surface_energy_J_per_m2": 0.28, "work_function_eV": 6.37, "tensile_surface_stress_averaged_over_directions_N_per_m": 0.1, "outer_atoms_move_out_from_slab_middle_A": {"F": -0.22, "Ag": -1.14}}, "structure": {"cell": {"a": 10.209, "c": 9.985}, "sites": [["Ag", "18f", 0.0311, 0.2402, 0.6384], ["Sb", "3a", 0, 0, 0], ["F", "18f", 0.0158, 0.2316, 0.3947], ["F", "18f", 0.0622, 0.1738, 0.8905]], "relaxed_in": "r²SCAN", "starting_structure": "a calculated one from the Alexandria database", "slab": {"atoms": 38, "thickness_A": 10.2, "surface_cell": {"a": 6.77, "b": 8.89, "gamma": 102.1}}}, "ground_state": {"method": "r²SCAN", "program": "dft", "energy_above_hull_meV_per_atom": 34, "magnetic_order": "ferromagnetic", "kind_of_order_is_decided_in_this_method": false}, "notes_on_the_results": {"notes": ["Relaxing moves Ag atoms by up to 1.2 Å, so the values are of a face that has rearranged, and may no longer end as it was cut.", "The atoms of so soft a crystal can stay where the learned potential left them, with forces under the limit, so the outer atoms' moves are unsure.", "The cut breaks 6.8 Ag–F (2.22 Å) bonds per nm², besides 13.6 Ag–F (2.87 to 2.92 Å) contacts, for the two new faces together.", "The remaining notes are on the crystal's structure and ground state.", "The magnetic order is undecided, since a rougher run with opposed spins, which are slight within the atomic spheres, ended near or below parallel spins and wasn't followed up.", "The ground state's Fermi level lies about 0.2 eV below a gap of about 0.9 eV, with 1 hole between them for every 19 atoms."]}, "run_times": {"this_property": ["The learned potential PET-OMat, first guess at the structure, which DFT may not use (19 atoms): 11 s on 4 vCPUs (AMD EPYC).", "The learned potential PET-OMat, screening and relaxations of candidate slabs, 4 runs: from 2.1 min (at most 96 atoms, 1 face) to 8.3 min (at most 96 atoms, 12 faces) on 16 vCPUs, summing to 17 min.", "r²SCAN relaxation in a fixed cell, 4 runs (spin-polarised, cell with vacuum): from 2.1 min (76 atoms, 16 k-points, 6 steps) to 17 min (38 atoms, 36 k-points, 10 steps) on 16 vCPUs (Intel Xeon), summing to 25 min.", "r²SCAN single point, 7 runs (spin-polarised): from 1.9 min (76 atoms, 36 k-points, cell with vacuum) to 4.3 min (38 atoms, 64 k-points, cell with vacuum) on 16 vCPUs (Intel Xeon), summing to 22 min.", "Together these used 17 vCPU-hours.", "These runs were for 4 cuts of its faces together."]}}